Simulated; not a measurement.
{"formula": "Ba2In15Sn2", "space_group": "R-3m", "property": "optical response and colour of a metal", "method": {"name": "r²SCAN", "program": "dft", "known_error": "In our tests on 21 metals, its reflectance near 633 nm missed the measured one by 4 percentage points in the median, but by 19 to 28 in copper, TiN and AuAl₂, and in an earlier test by 38 in VN."}, "notes": ["The spectrum is that of independent particles, without local fields or spin–orbit coupling. The free electrons' damping isn't calculated, but taken as 0.1 eV. The transitions between bands are smeared by 0.1 eV, and their lifetimes, which would smooth peaks and dips, are left out.", "A reflectance is a flat surface's at normal incidence, and the colour is that of its mirror reflection in daylight. They and ε are means over polarisations. The film is free-standing and has that mean ε, and the sunlight is AM1.5G. The sphere is far smaller than the wavelength, and a value for a range is a mean over photon energy.", "The lowest plasmon is taken as the first energy at which ε₁ rises through zero with an ε₂ under 2, or under 5 if that zero is sharp. The strongest peak of energy loss can lie far higher. Over 8 eV ε₁ often grazes zero, so the plasmon can be many eV wide, and another zero could have counted. Its energy hasn't been tested against measurement.", "The remaining notes are on the crystal's structure and ground state.", "r²SCAN puts grey tin, the reference for Sn, about 0.1 eV per atom too far below white tin, the metal (against the real difference in Mehl et al., arXiv:2010.07168). So a metal's formation energy can be about 0.1 eV too high for each Sn atom, as our fit to measured intermetallics also finds, with a wide scatter. That changes its energy above the hull only where elemental Sn is a competing phase."], "values": {"unscreened_plasma_energy_of_free_electrons_eV": 4.1, "polarisation_of_plasmon_and_onset": "none, as they are those of the mean ε", "lowest_plasmon_eV": 10.78, "interband_onset_eV": null, "reflectance_percent": {"450 nm": 82, "550 nm": 79, "633 nm": 79, "650 nm": 79}, "permittivity_at_633_nm": {"ε1": -27, "ε2": 25}, "interband_ε2": {"0.5 eV": 231, "0.75 eV": 129, "1 eV": 78, "1.25 eV": 53, "1.5 eV": 39, "2 eV": 24, "3 eV": 7.9, "5 eV": 1.7}, "plasmonic_quality_−ε1/ε2_at_633_nm": 1.1, "colour_CIELAB": {"L*": 91, "a*": 1, "b*": -2, "C*": 2}, "sunlight_absorbed_by_an_opaque_piece_percent": 19, "daylight_through_a_10_nm_film_percent": 14, "width_of_hyperbolic_range_eV": 0.0, "absorption_of_a_small_sphere_in_water_um2_per_um3": {"400 to 700 nm": 7.2, "700 to 1350 nm": 1.9}, "mean_interband_ε2_from_800_to_2500_nm": 94}, "structure": {"cell": {"a": 10.598, "c": 16.85}, "sites": [["Ba", "6c", 0, 0, 0.3397], ["In", "9d", 0.5, 0, 0.5], ["In", "18f", 0.2871, 0, 0], ["In", "18h", 0.1616, 0.8384, 0.4734], ["Sn", "6c", 0, 0, 0.1084]], "relaxed_in": "r²SCAN", "starting_structure": "a calculated one from the Alexandria database"}, "ground_state": {"method": "r²SCAN", "program": "dft", "energy_above_hull_meV_per_atom": 93, "magnetic_order": "none"}, "notes_on_the_results": {"notes": ["With the transitions between bands, the lowest plasmon lies at 10.78 eV, where the mean ε₁ rises through zero and ε₂, with the free electrons' part, is 0.15.", "The mean ε₂ of the transitions between bands is already over 1 at 0.3 eV, the lowest energy that is looked at, so no onset is given. A clear window, in which it stays under 1 just above the plasmon, is looked for only where the plasmon lies under 5 eV.", "The absorption of a small sphere of it in water has no strong, clear peak between 0.5 and 5 eV, but rises to 127 μm² per μm³ by 5 eV. The sphere's plasmon needs ε₁ near −3.5 and a small ε₂."]}, "run_times": {"this_property": ["r²SCAN single point with independent-particle optics (19 atoms, 112 k-points, 282 bands, k·p interpolation between the k-points): 4.1 min on 4 vCPUs (Intel Xeon)."]}}